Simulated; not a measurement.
{"formula": "BaSrSn2Sb", "space_group": "Imm2", "property": "Mössbauer parameters", "of": {"nucleus": "119Sn"}, "method": {"name": "r²SCAN+rVV10", "program": "dft", "known_error": "In our tests its isomer shifts missed 27 measured ones by 0.12 mm/s on average, and its splittings were typically a quarter off, and too large for tin(II)."}, "notes": ["The parameters are for atoms at rest. Velocities are for the γ ray of 23.87 keV. The splitting has the sign of eQVzz, for the excited level's tabulated quadrupole moment Q of −132 mb (Stone, IAEA, INDC(NDS)-0833, 2021). A site's number counts its element's sites in the structure's order.", "The isomer shift is against CaSnO₃ or SnO₂, from the density at the nucleus by a straight line that is fitted to the measured shifts of 27 sites. How well it ranks similar crystals hasn't been tested.", "Spin–orbit coupling is left out, which can move the gradients at and beside Sn and Sb. In our tests it moved some heavy elements' by next to nothing, and Bi's in Bi₂Se₃ by over half."], "structure": {"cell": {"a": 4.618, "b": 4.963, "c": 15.655}, "sites": [["Ba", "2a", 0, 0, 0], ["Sr", "2b", 0, 0.5, 0.2389], ["Sn", "2a", 0, 0, 0.4048], ["Sn", "2b", 0, 0.5, 0.7962], ["Sb", "2a", 0, 0, 0.5846]], "relaxed_in": "r²SCAN+rVV10", "starting_structure": "a calculated one from the Alexandria database"}, "values": {"sites": {"Sn1": {"isomer_shift_mm_per_s": 1.98, "quadrupole_splitting_mm_per_s": 0.85, "Vzz_1e21_V_per_m2": -9.94, "asymmetry": 0.47, "Vzz_axis": "along b"}, "Sn2": {"isomer_shift_mm_per_s": 2.32, "quadrupole_splitting_mm_per_s": 1.33, "Vzz_1e21_V_per_m2": -16.0, "asymmetry": 0.07, "Vzz_axis": "along b"}}, "mean_isomer_shift_mm_per_s": 2.15}, "ground_state": {"method": "r²SCAN+rVV10", "program": "dft", "energy_above_hull_meV_per_atom": 106, "magnetic_order": "none"}, "notes_on_the_results": {"notes": ["By Löwdin's projections, Sn1's valence shell holds 1.33 s and 2.77 p electrons, of which the p orbital along the axis of Vzz holds 1.09 electrons, and the two across it 0.84 each on average; Sn2's valence shell holds 1.45 s and 2.79 p electrons, of which the p orbital along the axis of Vzz holds 1.11 electrons, and the two across it 0.84 each on average. These counts move charge from anions to cations, so they compare only between sites with like neighbours, and to about 0.03 electron. In our tests such counts followed large changes of a gradient, but not always those of about 10%. In a few test crystals an s electron was worth about +3.6 mm/s of shift, and a p electron −0.4."]}, "run_times": {"this_property": ["r²SCAN+rVV10 single point with electric field gradients, 2 runs (5 atoms): 16 s (1,125 k-points) and 26 s (2,304 k-points) on 16 vCPUs (AMD EPYC).", "r²SCAN+rVV10 single point (5 atoms, 480 k-points): 35 s on 4 vCPUs (AMD EPYC).", "Together these used 14 vCPU-minutes."]}}